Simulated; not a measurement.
{"formula": "MnCoSi", "space_group": "Pnma", "property": "dilute substitutional solute", "of": {"solute": "B", "on_the_site_of": "Si"}, "method": {"name": "r²SCAN supercell, relaxed in a fixed cell and corrected for its strain", "program": "dft", "known_error": "In pure non-magnetic metals, plain r²SCAN missed 22 measured heats of solution by 0.13 eV on average and up to 0.5, 32 changes of volume by 0.6 Å³ and up to 3.8, with transition metals' the worst, and 18 bindings with a vacancy by 0.07 eV and up to 0.2, and all three heats at saturation were 0.3 to 0.7 eV too high; no compound was checked; no magnet was checked in this functional."}, "notes": ["One atom of B took the place of one of Si in a ferromagnetic supercell of 72 atoms that repeats every 9.6 Å, and the atoms were relaxed in the fixed cell.", "The remaining notes are on the crystal's structure and ground state.", "r²SCAN can give a metal moments that are too large, or that the real one lacks, and can choose the wrong order.", "r²SCAN's large moments on Mn made several metals' volumes over 5% too large in our tests."], "structure": {"cell": {"a": 5.764, "b": 3.705, "c": 6.743}, "sites": [["Mn", "4c", 0.0165, 0.25, 0.1872], ["Co", "4c", 0.1615, 0.25, 0.5581], ["Si", "4c", 0.2757, 0.25, 0.8784]], "relaxed_in": "r²SCAN", "starting_structure": "a measured one from the Crystallography Open Database"}, "values": {"replaces": "Si", "heat_of_solution_from_its_element_eV": 0.31, "chemical_potential_of_the_replaced_atom_for_that_heat_from_its_element_eV": -0.52, "heat_of_solution_at_saturation_eV": 0.95, "change_of_volume_Å3_per_solute_atom": -7.9, "solute_moment_μB": -0.2}, "ground_state": {"method": "r²SCAN", "program": "dft", "energy_above_hull_meV_per_atom": 0, "magnetic_order": "ferromagnetic"}, "notes_on_the_results": {"notes": ["Its heat of solution on Si is 0.31 eV, counted from α-rhombohedral B (space group R-3m). That is for the growth of the host that favours the solute most, with a chemical potential, counted from the element at 0 K, of −0.52 eV for Si, in equilibrium with solid Mn₅Si₃ from the Materials Project and solid Co₂MnSi from the Materials Project. At saturation the heat on Si is 0.95 eV, with chemical potentials, counted from the elements at 0 K, of −0.51 eV for B and −0.38 eV for Si, in equilibrium with solid Co₂MnSi from the Materials Project and solid MnB from the Materials Project. The higher the heat at saturation, the less dissolves there. The other elements' sites weren't calculated, and may be cheaper.", "Relaxing moves the nearest atoms: 4 Co by 0.10 Å inwards on average; 5 Mn by 0.12 Å inwards on average. The B ends 0.08 Å off the site, and as nearest neighbours has 4 Co at 2.09 to 2.18 Å and 5 Mn at 2.41 to 2.48 Å. By the cell's stress and the host's bulk modulus, each atom of B would shrink the crystal by 7.9 Å³, or 66% of a mean atom's volume. For the fixed cell's strain, 0.03 eV has been taken off its energy there. For a large misfit, larger cells changed the heats by up to 0.2 eV in our three tests, and may change them by more. The B has a moment of 0.19 μB, against the host's. It changes the crystal's net moment by −0.22 μB.", "No site between the atoms was calculated, and B usually prefers one in a metal. The cell was relaxed again after the B had been pushed 0.3 Å off its place, so that no symmetry could hold it. That gained no more than 0.02 eV. A lower form may still have been missed. Zero-point motion and the entropy of vibrations are left out."]}, "run_times": {"this_property": ["Choice of a supercell: 2 s on 16 vCPUs (Intel Xeon).", "r²SCAN single point (12 atoms, 1,080 k-points, spin-polarised): 2.1 min on 16 vCPUs (AMD EPYC).", "r²SCAN single point, 3 runs (spin-polarised): from 1.7 min (12 atoms, 1,080 k-points) to 12 min (72 atoms, 180 k-points) on 16 vCPUs (AMD EPYC), summing to 16 min.", "r²SCAN relaxation in a fixed cell, 3 runs (72 atoms, 18 k-points, spin-polarised): from 2.2 min (4 steps) to 3.0 min (5 steps) on 16 vCPUs (AMD EPYC), summing to 8.0 min.", "Together these used 6.9 vCPU-hours.", "Its runs, timed or not, include those on the perfect crystal, but not any shared ones behind its elements' energies and its competing phases."]}}